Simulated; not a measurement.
{"formula": "Li2SiO3", "space_group": "Cmc2_1", "property": "relaxed structure and ground state", "method": {"name": "LAK", "program": "VASP 6.6.1", "in_general": "The crystal is relaxed with density functional theory in VASP, a plane-wave PAW code, using LAK, a meta-GGA functional, with spin. DFT starts from a learned potential's guess (PET-MAD or PET-OMat) where that lies near the starting structure, and from the starting structure too where the guess goes far. A few collinear magnetic orders are tried wherever a moment survives, and the relaxation keeps the starting symmetry unless such an order lowers it. All this is at 0 K, for perfectly ordered crystals, without zero-point energy, spin–orbit coupling, a Hubbard U or long-range dispersion forces. VASP gives the energies, forces and stresses, and our own optimiser moves the atoms and the cell, with the stress corrected for the finite cutoff."}, "structure": {"cell": {"a": 9.355, "b": 5.379, "c": 4.687}, "sites": [["Li", "8b", 0.1741, 0.155, 0], ["Si", "4a", 0, 0.3286, 0.4936], ["O", "4a", 0, 0.3858, 0.8458], ["O", "8b", 0.1449, 0.1906, 0.4108]], "relaxed_in": "LAK", "starting_structure": "a measured one from the Crystallography Open Database", "before_relaxation": {"space_group": "Cmc2_1", "cell": {"a": 9.394, "b": 5.404, "c": 4.649}, "sites": [["Li", "8b", 0.1737, 0.1551, 0], ["Si", "4a", 0, 0.3297, 0.4936], ["O", "4a", 0, 0.3857, 0.8485], ["O", "8b", 0.1446, 0.1923, 0.4132]]}}, "values": {"volume_Å3_per_atom": 9.83, "density_g_per_cm3": 2.53, "formation_energy_eV_per_atom": -2.737, "band_gap_eV": 6.19, "least_direct_gap_eV": 6.48, "magnetic_order": "none"}, "measured": ["Measured at 298 K: a = 9.394 Å, b = 5.404 Å and c = 4.649 Å (Arima et al., Journal of the Ceramic Society of Japan, 2023; COD 1572506). The relaxed volume is 0.1% smaller. In the measured cell, the relaxed fractional coordinates put every atom within 0.02 Å of its measured place."], "notes_on_the_results": {"notes": ["Relaxed Li₂SiO₃: space group Cmc2_1, 12 atoms in the primitive cell, 9.83 Å³ per atom, 2.53 g/cm³", "Neighbours: Li has 4 O at 1.92 to 2.17 Å [LiO₄ tetrahedron, uneven bonds, angles 100 to 119°; 1 more O at 2.78 Å]. Si has 4 O (2 at 1.59, 1 at 1.68 and 1 at 1.69 Å) [SiO₄ tetrahedron, angles 104 to 117°]. O1 has 2 Si at 1.68 and 1.69 Å (125° apart) and 2 Li at 2.17 Å. O2 has 1 Si at 1.59 Å and 3 Li (1 at 1.92, 1 at 1.93 and 1 at 1.95 Å). The shortest Li–Li distance is 2.88 Å, Li–Si 2.98 Å and Si–Si 2.98 Å.", "Formation energy: −2.737 eV per atom, from bcc Li (space group Im-3m), Si (space group Fd-3m) and O₂ molecules.", "Magnetism: no moments survive from a start with parallel spins.", "Band gap (LAK): 6.19 eV, indirect, from the zone-boundary point k = (0, 0, 0.5) to Γ. The least direct gap is 6.48 eV, at Γ. Here k is in the reciprocal axes of the conventional cell."]}, "run_times": {"this_calculation": ["VASP, LAK single point, 2 runs (12 atoms): 2.4 min (48 k-points, spin-polarised, light settings) and 2.6 min (200 k-points) on 4 vCPUs (Intel Xeon).", "The learned potential PET-OMat, finite-difference Hessian to precondition DFT's relaxation (12 atoms): 12 s on 4 vCPUs (AMD EPYC).", "VASP, LAK relaxation (12 atoms, 48 k-points, 3 steps): 3.4 min on 4 vCPUs (Intel Xeon).", "VASP, LAK single point with band energies (12 atoms, 96 k-points, bands at 137 k-points): 8.8 min on 4 vCPUs (Intel Xeon).", "Together these used 70 vCPU-minutes."]}}